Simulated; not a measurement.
{"formula": "GaAlO3", "space_group": "R32", "property": "Pockels effect", "method": {"name": "r²SCAN perturbation theory for χ⁽²⁾, the Raman tensors, the Born charges and the vibrations at Γ, in a clamped cell at 0 K and at low optical frequency", "program": "The DFT code for χ⁽²⁾, the Raman tensors and the refractive indices for the vibrations, the Born charges and the clamped permittivity for the crystal's structure, with our own scripts for combining those by Veithen, Gonze and Ghosez's formula", "known_error": "In our tests on ten bulk crystals with gaps over 1.5 eV in r²SCAN, a main entry was typically 16% from the measured one and 0.6 to 1.3 times it, but three or four times off against films of AlN and GaN, and other entries were rougher."}, "notes": ["r is in Voigt's notation, with x along a and z along c. Symmetry gives the entries that aren't listed, and all change sign in the inverted crystal.", "Each largest value is over all polarisations of the light and directions of the field. The field's sense, which isn't given, is the one that makes r positive, and its parts' signs follow that.", "A field E changes the refractive index n by −n³rE/2.", "The remaining notes are on the crystal's structure and ground state.", "The gap in r²SCAN is typically 20 to 30% too narrow, by our tests."], "values": {"largest_r_pm_per_V": 0.17, "largest_n3r_pm_per_V": 1.11, "largest_n3r_over_the_permittivity_along_the_field_pm_per_V": 0.1, "of_the_largest_r": {"light_polarised": "at θ = 69° from z and φ = 30° from x", "field": "along b", "electrons_part_pm_per_V": 0.11, "ions_part_pm_per_V": 0.06, "clamped_permittivity_along_the_field": 10.7, "vibrations_that_give_most": [{"frequency_cm-1": 324, "part_pm_per_V": -0.14, "kinetic_energy": "50% on O, 37% on Ga and 13% on Al"}, {"frequency_cm-1": 426, "part_pm_per_V": 0.1, "kinetic_energy": "59% on O and 41% on Al"}, {"frequency_cm-1": 534, "part_pm_per_V": 0.07, "kinetic_energy": "64% on O and 35% on Al"}]}, "r_pm_per_V": {"r11": 0.14, "r41": 0.06}, "electrons_parts_pm_per_V": {"r11": 0.13, "r41": 0.0}, "ions_parts_pm_per_V": {"r11": 0.02, "r41": 0.06}, "refractive_indices_for_light_polarised": {"across c": 1.886, "along c": 1.862}}, "structure": {"cell": {"a": 4.876, "c": 13.212}, "sites": [["Ga", "6c", 0, 0, 0.1043], ["Al", "6c", 0, 0, 0.3971], ["O", "9d", 0.3165, 0, 0], ["O", "9e", 0.7055, 0, 0.5]], "relaxed_in": "r²SCAN", "starting_structure": "an ordered model of a disordered alloy, made by putting other elements into a structure from the Materials Project or the Crystallography Open Database and relaxing it with the learned potential PET-OMat"}, "ground_state": {"method": "r²SCAN", "program": "dft", "energy_above_hull_meV_per_atom": 20, "magnetic_order": "none"}, "notes_on_the_results": {"notes": ["The electrons' response keeps r²SCAN's own gap, which is about 5.0 eV on its k-mesh, though a mesh can miss the band edges. The cell is clamped, as above its acoustic resonances, so the part that a piezoelectric strain adds is left out.", "The product n³r is largest for about the same light and field as r.", "The ratio of n³r to the clamped permittivity along the field is largest for about the same light and field as r.", "The structure was relaxed with older ones. The vibrations and the Born charges have the older ones too."]}, "run_times": {"this_property": ["r²SCAN DFPT Γ-point phonons, permittivity and Born charges with their ground state (10 atoms, 100 k-points, further k-points of its own for the field's response): 11 s on 16 vCPUs (AMD EPYC).", "r²SCAN DFPT Raman tensors and χ⁽²⁾ with their ground state (10 atoms, 4×4×4 k-mesh, further k-points of its own for the field's response): 74 s on 16 vCPUs (Intel Xeon).", "Together these used 23 vCPU-minutes."]}}